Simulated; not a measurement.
{"formula": "NiRh3", "space_group": "Pmmm", "property": "orbital make-up of the electronic states", "method": {"name": "r²SCAN, with Löwdin's projections of the states", "program": "our DFT code", "known_error": "In our tests on 61 crystals, our DFT code and VASP agreed within 0.05 eV on a centre and 1 point on a share nine times in ten, but another choice of orbitals often changes a share by 10 to 60% of itself, and typically moves a centre by 0.1 eV, or by 0.3 for an early metal's d and 0.7 for a metal's p."}, "notes": ["Our DFT code projects the states on free atoms' orbitals, made orthogonal by Löwdin's method, and our own script averages over energy, so counts and shares are approximate.", "A shell's centre is the mean energy of the middle 80% of its filled states, over all its element's atoms, and its marks are the means around their 10% and 90% points. Its count includes its share of the bonds, so a formally empty shell has one too.", "Energies are from the Fermi level, and states are counted down to −12 eV. A shell may have gaps between its marks, so its centre is a mean and needn't be a level. Weight in a distant band can pull a mark far out, and the centre too.", "Densities of states are of both spins, and are converged to about 5%, except beside narrow peaks and in dips. Those at the Fermi level are averaged over about 0.1 eV, so beside a steep edge they take in its tail.", "The rest of the states lies in shells that aren't named, such as most elements' outer s, or in no orbital, as between the atoms. Most metals' empty p shells aren't projected on, so their neighbours' counts and shares take in part of that weight.", "The remaining notes are on the crystal's structure and ground state.", "r²SCAN can give a metal moments that are too large, or that the real one lacks, and can choose the wrong order."], "caution": "The crystal's structure or ground state is in some doubt; see the notes after the results.", "structure": {"cell": {"a": 2.666, "b": 3.715, "c": 5.28}, "sites": [["Ni", "1a", 0, 0, 0], ["Rh", "1c", 0, 0, 0.5], ["Rh", "2t", 0.5, 0.5, 0.2439]], "relaxed_in": "r²SCAN", "starting_structure": "a calculated one from the Alexandria database"}, "values": {"filled_shells": {"Ni 3d": {"electrons_per_atom": 8.7, "centre_eV": -2.16, "lower_mark_eV": -4.2, "upper_mark_eV": -0.6}, "Rh 4d": {"electrons_per_atom": 8.2, "centre_eV": -3.12, "lower_mark_eV": -5.5, "upper_mark_eV": -0.7}}, "states_at_the_fermi_level_per_eV_per_atom": 1.39, "mean_states_per_eV_per_atom_in_ranges_from_the_fermi_level": {"−1.5 to 0 eV": 1.49, "−0.3 to 0 eV": 1.27, "0 to 0.3 eV": 1.35, "0 to 1.5 eV": 0.94}, "shares_at_the_fermi_level_percent": {"Rh 4d": 73, "Ni 3d": 23, "the rest": 4}, "states_at_the_fermi_level_per_eV_per_atom_of_its_element": {"Ni 3d": 1.3, "Rh 4d": 1.36}}, "ground_state": {"method": "r²SCAN", "program": "our DFT code", "energy_above_hull_meV_per_atom": 36, "magnetic_order": "ferromagnetic"}, "notes_on_the_results": {"notes": ["Within 1.5 eV of the Fermi level the density of states, per eV and atom and averaged over about 0.1 eV, is highest (1.75) at −1.20 eV. Within 1.5 eV of the Fermi level it is lowest (0.28) at the upper end of that range.", "The remaining notes are on the crystal's structure and ground state.", "Another structure of this formula, one built by analogy with a form of NiIr₃, in space group I4/mmm, lies 19 meV per atom below the crystal."]}, "run_times": {"this_property": ["Our DFT code, r²SCAN single point with density of states (4 atoms, 910 k-points, 5,850-point k-mesh for the density of states, spin-polarised): 39 s on 16 vCPUs (Intel Xeon)."]}}